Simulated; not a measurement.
{"formula": "YBO3", "space_group": "Cmcm", "property": "relaxed structure and formation energy", "method": {"name": "r²SCAN", "program": "dft", "known_error": "On oxides and halides in our tests, it missed measured formation enthalpies by 0.07 eV per atom and volumes by 1% on average. Its competing phases and elements may have used any of our builds. Put on one zero, their energies agreed within 0.13 meV per atom in nine of ten, but about one magnetic run in fifty ended in another state."}, "notes": ["A learned potential took the relaxation's first steps, and DFT finished it. No distortion of lower symmetry was looked for, except any that an order of spins or orbitals brings, so the crystal may be unstable against one.", "The hull is built from a list of measured and predicted phases of these elements, in the same method. Most of those were relaxed by a learned potential and then loosely by DFT, which in a few left the potential's cell as it was.", "In our tests the cohesive energies of 22 transition metals missed by 0.4 eV per atom on average, and a compound carries its elements' errors in proportion.", "A label such as O1 counts that element's sites, in the structure's order.", "A crystal with this formula and space group has been made, but this one began from another, predicted structure, and needn't have the same arrangement of atoms.", "The formation energy is relative to hcp Y (ferromagnetic in r²SCAN, unlike the real metal; the moments lower that metal by about 40 meV per Y atom), α-rhombohedral B and O₂ molecules.", "The relaxed crystal is itself among the listed phases, one from the Materials Project.", "The gap in r²SCAN is typically 20 to 30% too narrow, by our tests."], "values": {"formation_energy_eV_per_atom": -3.313, "energy_above_hull_meV_per_atom": 64, "cohesive_energy_eV_per_atom": 7.08, "band_gap_eV": 4.84, "gap_is_direct": false, "least_direct_gap_eV": 4.9, "density_g_per_cm3": 4.01, "volume_Å3_per_atom": 12.24, "magnetic_order": "none", "dimensions_of_bonding": 3, "is_polar": false, "nearest_neighbours_Å": {"B–O": 1.36, "Y–O": 2.28}, "neighbours": {"Y": "6 O (2 at 2.28 and 4 at 2.29 Å) [YO₆ octahedron, angles 78 to 102°]", "B": "3 O (1 at 1.36 and 2 at 1.38 Å)", "O1": "1 B at 1.36 Å and 2 Y at 2.28 Å", "O2": "1 B at 1.38 Å and 2 Y at 2.29 Å"}, "shortest_distances_of_other_pairs_Å": {"Y–Y": 3.56}, "lowest_mixture_of_other_formulas": [{"formula": "Y2B4O9", "space_group": "P-1", "share_of_atoms": 0.75, "formation_energy_eV_per_atom": -3.103, "structure_is_by_analogy": true}, {"formula": "Y2O3", "space_group": "Ia-3", "share_of_atoms": 0.25, "formation_energy_eV_per_atom": -3.871, "structure_is_from": "the Materials Project"}], "energy_above_that_mixture_meV_per_atom": -18}, "structure": {"cell": {"a": 3.564, "b": 8.359, "c": 8.218}, "sites": [["Y", "4a", 0, 0, 0], ["B", "4c", 0, 0.2808, 0.25], ["O", "4c", 0, 0.1178, 0.25], ["O", "8f", 0, 0.3621, 0.1034]], "relaxed_in": "r²SCAN", "before_relaxation": {"source": "a calculated one from the Materials Project", "space_group": "Cmcm", "cell": {"a": 3.599, "b": 8.386, "c": 8.299}, "sites": [["Y", "4a", 0, 0, 0], ["B", "4c", 0, 0.2813, 0.25], ["O", "4c", 0, 0.1181, 0.25], ["O", "8f", 0, 0.3626, 0.1035]]}}, "notes_on_the_results": {"notes": ["Through its 6 O, Y shares edges with 2 Y, and corners with 2 Y (Y–O–Y 129°) and 6 B. Through its 3 O, B shares corners with 6 Y.", "The crystal lies 64 meV per atom above another structure of this formula, one from the Materials Project in space group Cmcm too but with its atoms arranged differently. That structure has a formation energy of −3.377 eV per atom and 10.9 Å³ per atom, and is listed with 30 atoms in its primitive cell. On its own mesh of k-points, that structure's gap is 5.9 eV in r²SCAN.", "No moments survive from a start with parallel spins.", "The band gap is indirect, from a point near k = (0.18, 1, 0) to Γ. The least direct gap lies at the zone-boundary point k = (0, 1, 0). Here k is in the reciprocal axes of the conventional cell."]}, "run_times": {"relaxation_and_ground_state": ["The learned potential PET-MAD, first guess at the structure, which DFT may not use (10 atoms): 10 s on 4 vCPUs (Intel Xeon).", "r²SCAN single point, 2 runs (10 atoms): 9 s (80 k-points, spin-polarised) and 12 s (384 k-points) on 4 vCPUs (Intel Xeon).", "r²SCAN relaxation (10 atoms, 80 k-points, 6 steps): 14 s on 4 vCPUs (Intel Xeon).", "r²SCAN single point with band energies, 2 runs (10 atoms, 80 k-points): 7 s (bands at 15 k-points) and 15 s (bands at 100 k-points) on 4 vCPUs (Intel Xeon).", "Together these used 4.5 vCPU-minutes."]}}